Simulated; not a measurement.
{"formula": "Y4InSnC2", "space_group": "P-6m2", "property": "Mössbauer parameters", "of": {"nucleus": "119Sn"}, "method": {"name": "r²SCAN", "program": "dft", "known_error": "In our tests its isomer shifts missed 27 measured ones by 0.12 mm/s on average, and its splittings were typically a quarter off, and too large for tin(II)."}, "notes": ["The parameters are for atoms at rest. Velocities are for the γ ray of 23.87 keV. The splitting has the sign of eQVzz, for the excited level's tabulated quadrupole moment Q of −132 mb (Stone, IAEA, INDC(NDS)-0833, 2021).", "The isomer shift is against CaSnO₃ or SnO₂, from the density at the nucleus by a straight line that is fitted to the measured shifts of 27 sites. How well it ranks similar crystals hasn't been tested.", "Spin–orbit coupling is left out, which can move the gradients at and beside In and Sn. In our tests it moved some heavy elements' by next to nothing, and Bi's in Bi₂Se₃ by over half."], "values": {"sites": {"Sn": {"isomer_shift_mm_per_s": 2.29, "quadrupole_splitting_mm_per_s": 3.43, "Vzz_1e21_V_per_m2": -41.3, "asymmetry": 0, "Vzz_axis": "along c"}}}, "structure": {"cell": {"a": 3.624, "c": 16.004}, "sites": [["Y", "2g", 0, 0, 0.3363], ["Y", "2h", "1/3", "2/3", 0.1679], ["In", "1a", 0, 0, 0], ["Sn", "1d", "1/3", "2/3", 0.5], ["C", "2i", "2/3", "1/3", 0.2536]], "relaxed_in": "r²SCAN", "starting_structure": "a calculated one from the Open Quantum Materials Database"}, "ground_state": {"method": "r²SCAN", "program": "dft", "energy_above_hull_meV_per_atom": 86, "magnetic_order": "none"}, "notes_on_the_results": {"notes": ["By Löwdin's projections, Sn's valence shell holds 1.54 s and 2.87 p electrons, of which the p orbital along the axis of Vzz holds 1.31 electrons, and the two across it 0.78 each on average. These counts move charge from anions to cations, so they compare only between sites with like neighbours, and to about 0.03 electron. In our tests such counts followed large changes of a gradient, but not always those of about 10%. In a few test crystals an s electron was worth about +3.6 mm/s of shift, and a p electron −0.4."]}, "run_times": {"this_property": ["r²SCAN single point with electric field gradients (8 atoms, 2,645 k-points): 10 s on 16 vCPUs (AMD EPYC).", "r²SCAN single point with electric field gradients (8 atoms, 1,200 k-points): 19 s on 4 vCPUs (AMD EPYC).", "r²SCAN single point (8 atoms, 588 k-points): 19 s on 4 vCPUs (Intel Xeon).", "Together these used 5.2 vCPU-minutes."]}}